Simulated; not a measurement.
{"formula": "K2NbBr4F2", "space_group": "C2/m", "property": "effective masses", "method": {"name": "r²SCAN+rVV10 without spin–orbit coupling or phonons, as the bare bands' conductivity masses, averaged over each edge's carriers at 300 K", "program": "The DFT code and BoltzTraP2 26.3.1"}, "notes": ["A carrier's mass is the harmonic mean over directions.", "The distance to the next band is the least at one k-point, among the states within 0.1 eV of the edge.", "The moments are held in their order, which a real crystal may have lost at 300 K. Another order, even of nearly the same energy, can halve or double a heavy mass.", "Values are capped at 50 mₑ. A heavier mass is only rough, and the interpolation's noise can make it far too light.", "The remaining notes are on the crystal's structure and ground state.", "Without a U, the gap in r²SCAN+rVV10 of a compound with moments on an open d shell can be several times too narrow.", "r²SCAN+rVV10 can choose the wrong magnetic order, or give one to a crystal that really has none."], "caution": "Some of these results are doubtful; see the notes after them.", "values": {"electron_mass_mₑ": 12, "electron_masses_by_direction_mₑ": {"along b": 6.5, "along a": 11, "normal to the ab plane": "over 50"}, "electron_density_of_states_mass_mₑ": 8.7, "effective_density_of_conduction_states_at_300_K_per_cm3": 6.4e+20, "distance_to_the_next_conduction_band_of_its_spin_eV": 0.0, "hole_mass_mₑ": 16, "hole_masses_by_direction_mₑ": {"at 2° from the normal to the ab plane": 11, "along b": 11, "at 2° from a": "over 50"}, "hole_density_of_states_mass_mₑ": 15, "effective_density_of_valence_states_at_300_K_per_cm3": 1.5e+21, "distance_to_the_next_valence_band_of_its_spin_eV": 1.42}, "structure": {"cell": {"a": 8.776, "b": 10.422, "c": 6.737, "beta": 128.71}, "sites": [["K", "4g", 0, 0.2157, 0], ["Nb", "2c", 0, 0, 0.5], ["Br", "4h", 0, 0.2509, 0.5], ["Br", "4i", 0.2863, 0, 0.9885], ["F", "4i", 0.1717, 0, 0.4176]], "relaxed_in": "r²SCAN+rVV10", "starting_structure": "a calculated one, made by putting other elements into a structure from the Materials Project or the Crystallography Open Database and relaxing it with the learned potential PET-OMat"}, "ground_state": {"method": "r²SCAN+rVV10", "program": "dft", "energy_above_hull_meV_per_atom": 0, "magnetic_order": "antiferromagnetic"}, "notes_on_the_results": {"notes": ["Electrons: 6.52 mₑ along b, 10.7 along a and 390 normal to the ab plane, with a harmonic mean of 12.0. Their density-of-states mass, with all bands and valleys, is 8.70 mₑ. At the edge's own wavevector, the next band of its spin lies 0.09 eV higher. Among the states within 0.1 eV of the edge, that vertical distance falls to zero.", "Holes: 10.8 mₑ at 2° from the normal to the ab plane, 11.2 along b and 590 at 2° from a, with a harmonic mean of 16.3. Their density-of-states mass, with all bands and valleys, is 15.3 mₑ. At the edge's own wavevector, the next band of its spin lies 1.85 eV lower. Among the states within 0.1 eV of the edge, that vertical distance falls to about 1.42 eV.", "The gap of these bands, 1.42 eV, is well under HSE06's, 2.64, so their edges may be other states than the real ones, or have other shapes.", "The magnetic cell is twice as large as the crystal's primitive cell. That folds the bands, so the next band can be the same one, brought from another wavevector."], "on_the_method": {"known_error": "We have no test on magnets or on bands as narrow as its electrons' and holes', whose masses depend strongly on the functional, and whose real carriers often hop as small polarons."}}, "run_times": {"this_property": ["r²SCAN+rVV10 single point with band energies, 5 runs (18 atoms, 96 k-points, spin-polarised): from 27 s (bands at 1 k-point) to 2.2 min (bands at 236 k-points) on 16 vCPUs (Intel Xeon), summing to 6.9 min.", "BoltzTraP2, band interpolation and Boltzmann transport (18 atoms, 10 bands, 238 irreducible k-points): 4 s on 4 vCPUs (AMD EPYC).", "Together these used 1.8 vCPU-hours."]}}